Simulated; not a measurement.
{"formula": "KCuZrS3", "space_group": "Cmcm", "property": "point defect", "of": {"defect": "Ho on Cu's site"}, "method": {"name": "HSE06 supercell at one k-point, with the atoms held where r²SCAN left them after a search in PBEsol, and corrected for its size, with the 4f electrons of Ho held in the core, as many as Ho³⁺ has", "program": "VASP 6.6.1, with our DFT code for the band gap and the permittivities, and pydefect 0.10.1 for the correction", "known_error": "This sort of defect wasn't checked systematically, but donors' levels deeper than 0.1 eV were 0.3 eV from measured ones on average, and anion vacancies' 0.5 eV; any level at which the 4f shell of Ho gains or loses an electron is missing, and so is any charge that needs one."}, "notes": ["Charges from +2 to 0 were calculated, in a supercell of 60 atoms whose images lie 9.8 Å apart. There, at one mean-value k-point, away from Γ, VASP relaxed ten defect structures with PBEsol, and then, with r²SCAN, the best at each charge that the defect held. A relaxation stops, often at its first step in the second functional, once it is predicted to gain under 4 meV more in the first or 8 meV in the second, and that gain is counted. One that runs out of steps may have up to 50 meV left. The size correction (after Kumagai and Oba) uses a static permittivity of 7 to 56 by axis.", "The 4f electrons of Ho are held in the core, so any band edge, level or trapping that they would bring is left out.", "Only the nearest neighbours are listed, so longer bonds may be left out.", "The remaining notes are on the crystal's structure and ground state.", "r²SCAN puts Cu's and Ag's filled d levels too high, so such a compound's gap is typically 0.6 to 1.1 eV too narrow, and can close."], "caution": "Some of these results are doubtful; see the notes after them.", "structure": {"cell": {"a": 3.753, "b": 14.108, "c": 9.807}, "sites": [["K", "4c", 0, 0.2557, 0.25], ["Cu", "4c", 0, 0.5342, 0.25], ["Zr", "4a", 0, 0, 0], ["S", "4c", 0, 0.9368, 0.25], ["S", "8f", 0, 0.379, 0.5544]], "relaxed_in": "r²SCAN", "starting_structure": "a calculated one from the Materials Project"}, "values": {"host_band_gap_eV": 1.49, "stable_charges": null, "transition_levels": [{"charges": "+2/+1", "above_valence_band_eV": null, "below_conduction_band_eV": null}, {"charges": "+1/0", "above_valence_band_eV": null, "below_conduction_band_eV": null}]}, "ground_state": {"method": "r²SCAN", "program": "our DFT code", "energy_above_hull_meV_per_atom": 0, "magnetic_order": "none"}, "notes_on_the_results": {"notes": ["VASP then ran HSE06 on two of the defect's structures and on the perfect cell, with the atoms held. Those are the states that were stable in r²SCAN or might become so, and the hybrid hasn't tested any other charge. The valence-band top is the perfect cell's highest level, moved by r²SCAN's step from its k-point to the true top, and the gap of 1.5 eV is HSE06's by our DFT code.", "As the Fermi level rises through the gap, the defect's charge seems to go from +2 to +1, then 0. (+2/+1) isn't settled: at a charge of +1, the study in r²SCAN, with self-interaction taken out, traps its electron, and the hybrid binds it less than that study does, and by under 0.6 eV if at all, on a structure from that study. (+1/0) isn't settled: at a charge of +1, the study in r²SCAN, with self-interaction taken out, traps its electron, and the hybrid binds it less than that study does, and by under 0.6 eV if at all, on a structure from that study. It isn't known whether the defect can turn negative.", "Counting from the valence-band top, the study from r²SCAN's energies, in the same gap, has (+2/+1) at 1.12 eV; (+1/0) not settled. That study's energy at a charge of +1 isn't plain r²SCAN's, whose self-interaction tends to spread a carrier. The trapped electron's energy is taken from its orbital, as calculated in the same structure without that carrier. Not all of that study's levels are settled.", "At a charge of +2, it has 4 S at 2.48 to 2.50 Å, where Cu had 4 S at 2.28 to 2.33 Å.", "In HSE06 some of the charge is in a band at a charge of +1, so that state is left out.", "With self-interaction taken out, the study in r²SCAN traps an electron 0.37 eV from the conduction-band bottom, at a charge of +1. Methods can differ by half an eV or more on such a carrier, even on one structure.", "These further numbers aren't settled. A state at a charge of +1 isn't counted, since some of the charge is in a band. If it is counted, then by HSE06's own states, at +2 and +1, (+2/+1) lies 0.14 eV below the conduction-band bottom. The energy of so spread an electron depends on the cell. At its one k-point, the perfect crystal's lowest empty level lies 0.11 eV above the conduction-band bottom, and the electron gains up to 0.10 eV by exchange with itself."]}, "run_times": {"this_property": ["Our DFT code, r²SCAN single point (12 atoms, 48 k-points): 14 s on 4 vCPUs (Intel Xeon Platinum 8375C).", "Our DFT code, HSE06 single point with band energies (12 atoms, 81 k-points, bands at 2 k-points): 2.0 min on 16 vCPUs (Intel Xeon).", "Our DFT code, r²SCAN single point with band energies (12 atoms, 80 k-points, bands at 4 k-points): 18 s on 4 vCPUs (Intel Xeon).", "Our DFT code, r²SCAN DFPT Γ-point phonons, permittivity and Born charges with their ground state (12 atoms, 120 k-points, 675-point k-mesh for the density and further k-points of its own for the field's response): 2.8 min on 16 vCPUs (AMD EPYC).", "pydefect, finite-size charge corrections, 11 runs: 2 to 7 s each on 4 vCPUs, summing to 39 s.", "Its runs, timed or not, include those on the perfect crystal, and the semilocal search for the defect's structures."]}}